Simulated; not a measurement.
{"formula": "BaYAg2", "space_group": "P4/mmm", "property": "plasma frequency and Fermi velocity", "method": {"name": "r²SCAN", "program": "The DFT code and BoltzTraP2 26.3.1", "known_error": "In our tests on 28 metals, its plasma frequencies missed the measured ones by 13% in the median and were mostly too high, most of all in the magnets Fe and FeSn, at 1.7 and 2.6 times the measured."}, "notes": ["BoltzTraP2 interpolated the bands from 175 irreducible k-points. The sums over the Fermi surface are at 300 K, without spin–orbit coupling. The plasma frequency is Drude's, unscreened. All electrons are taken to have one mean free path λ, which isn't calculated. Correlations that make electrons heavier are left out."], "structure": {"cell": {"a": 3.811, "c": 7.795}, "sites": [["Ba", "1a", 0, 0, 0], ["Y", "1b", 0, 0, 0.5], ["Ag", "2h", 0.5, 0.5, 0.3053]], "relaxed_in": "r²SCAN", "starting_structure": "a calculated one from the Alexandria database"}, "values": {"plasma_frequency_eV": 4.25, "rms_fermi_velocity_1e5_m_per_s": 4.52, "resistivity_times_mean_free_path_1e-16_ohm_m2": 13.2, "lowest_plasma_frequency_eV": 4.24, "highest_plasma_frequency_eV": 4.27, "resistivity_times_mean_free_path_along_best_axis_1e-16_ohm_m2": 13.2, "resistivity_times_mean_free_path_along_worst_axis_1e-16_ohm_m2": 13.3}, "ground_state": {"method": "r²SCAN", "program": "dft", "energy_above_hull_meV_per_atom": 49, "magnetic_order": "none"}, "notes_on_the_results": {"notes": ["The plasma frequency is 4.24 eV in the ab plane and 4.27 along c, with a root mean square of 4.25. On their own k-mesh, these sums have 0.95 states per eV and atom at the Fermi level.", "The resistivity times λ is 13.2 × 10⁻¹⁶ Ω m² in the ab plane and 13.3 along c, with a harmonic mean of 13.2."]}, "run_times": {"this_property": ["r²SCAN single point with band energies, 3 runs (4 atoms, 384 k-points): from 11 s (bands at 75 k-points) to 35 s (bands at 320 k-points) on 4 vCPUs, summing to 57 s.", "BoltzTraP2, band interpolation and Boltzmann transport, 2 runs (4 atoms, 4 bands): 7 s (75 irreducible k-points) and 9 s (175 irreducible k-points) on 4 vCPUs (AMD EPYC).", "Together these used 4.9 vCPU-minutes."]}}